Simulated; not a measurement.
{"property": "migration barrier, by several methods", "host": "AlN", "host_structure": "wurtzite", "defect": "interstitial In", "charge": 3, "unpaired_electrons": 0, "definition": "The highest point of the lowest path that was found on which the guest can travel without end in at least one direction, counted from the defect's lowest form (a form is a relaxed local minimum), at a fixed charge and spin. As for diffusion in equilibrium, the path needn't pass through that form, though a guest that starts there has to get out of it first. The guest may take a host atom's site while that atom stays beside it (within 3.3 Å for the lowest form, unless the path has a lower one, and about 4.7 Å on the way, or 0.3 Å more in the larger cell). It leaves out the energy to form the defect, and any trapping at others. That path is r²SCAN's, for travel within the (0 0 1) plane. A rough first look in r²SCAN tried the charges +3 and +1. This one was taken as the lowest of those over part of the gap. It needn't be the stable one at a given Fermi level.", "in_every_method": "The structures are r²SCAN's, in fixed supercells on the host's r²SCAN lattice, and the other methods' values are at those. A method shares the doubts of those that it builds on. There is no zero-point, thermal or spin–orbit term, and the two functionals have no added dispersion term. The values are for supercells with no spin polarisation, and a state with opposite moments on two parts of the defect can be lower. A charged cell has a uniform background, and no correction, which would nearly cancel in a barrier.", "check_against_measurements": "Only the two functionals were set against measurements of anything like this defect. The search can miss a lower form or path, which no later method would mend, and a measured barrier can include trapping or be along a harder direction.", "methods": [{"method": "r²SCAN", "program": "dft", "how": "Plane-wave PAW DFT, on the host's r²SCAN lattice, with the supercell fixed and all atoms free. Forms were relaxed from many starts and joined by climbing-image elastic bands, in r²SCAN at 420 eV, in 96 sites with one mean-value k-point. The search then went on from its low forms and hops in 300 sites with the Γ point. In all it took 168 relaxations and 137 bands in r²SCAN. r²SCAN's barrier is from single points on the deciding structures, at 520 eV with one mean-value k-point. Those runs were made earlier, and aren't among the times below.", "known_error": "It missed 10 loosely measured barriers of interstitials, most in nitrides, by 0.43 eV on average (at worst 1.15 too low).", "doubts": ["Some of these results are doubtful; see the notes after them."], "barrier_eV": 1.89, "notes_on_the_results": {"doubts": ["r²SCAN's barrier changed by +0.38 eV from the smaller supercell to the larger, so it may not be converged in the cell's size.", "In r²SCAN a form with the displaced host atom further from the guest, or the host further rearranged, lies up to 0.3 eV below the lowest compact form. It isn't the zero here, so the barrier may be too low by that much, or the defect may break up before it travels."]}}, {"method": "HSE06", "program": "dft", "how": "r²SCAN's value, plus the change from r²SCAN to HSE06 in self-consistent single points, in 96 sites at 520 eV with one mean-value k-point.", "known_error": "With its own structures it did about as well as r²SCAN on those.", "doubts": ["Some of these results are doubtful; see the notes after them."], "barrier_eV": 1.95, "notes_on_the_results": {"doubts": ["r²SCAN's value in the smaller cell, where this and the later corrections are taken, differs from the larger cell's by 0.31 eV."]}}, {"method": "RPA+ on r²SCAN's orbitals", "program": "dft", "how": "r²SCAN's value, plus the change from r²SCAN to exact exchange with random-phase correlation and a local short-range correction, evaluated once on r²SCAN's orbitals. That is for the whole cell of 96 sites at 500 eV, without the cores' correlation, at the one k-point (½, ½, 0).", "known_error": "It wasn't checked on this sort of defect, and was no nearer than r²SCAN to other guests' measured barriers. Another k-point moved its change by up to 0.24 eV in a test with a small gap, and by 0.03 or less in four others.", "barrier_eV": 2.01, "each_run_with_its_scf": ["8.2 minutes on 32 vCPUs, with 18 GiB", "8.2 minutes on 32 vCPUs, with 18 GiB"]}, {"method": "RPA+ on HSE06's orbitals", "program": "dft", "how": "HSE06's value, plus the change from HSE06 to exact exchange with random-phase correlation and a local short-range correction, evaluated once on HSE06's orbitals. That is for the whole cell of 96 sites at 500 eV, without the cores' correlation, at the one k-point (½, ½, 0).", "known_error": "It wasn't checked on this sort of defect, and was no nearer than r²SCAN to other guests' measured barriers. Other k-points moved its change by up to 0.05 eV in five hops in Si and Ge.", "barrier_eV": 2.01, "each_run_with_its_scf": ["9.6 minutes on 32 vCPUs, with 25 GiB", "10.4 minutes on 32 vCPUs, with 25 GiB"]}, {"method": "CCSD(T) embedded in RPA+", "program": "dft", "how": "The value in RPA+ on HSE06's orbitals, plus the change when coupled cluster with singles, doubles and perturbative triples replaces it for 90 electrons on and around 1 In, 2 Al and 10 N, in the same cell and at the same k-point. It keeps about 8 to 11 virtual natural orbitals for each occupied one, with an MP2 correction for more. The rest of the crystal stays in RPA+.", "known_error": "It wasn't checked on this sort of defect, and was no nearer than r²SCAN to other guests' measured barriers. A larger region or more virtual orbitals moved it by up to 0.03 eV in five simple closed-shell hops.", "barrier_eV": 2.06, "each_run_with_its_scf_and_rpa": ["101.5 minutes on 60 vCPUs, with 66 GiB", "89.5 minutes on 60 vCPUs, with 66 GiB"]}], "warnings_in_those_runs": {"correlation_precision": "With these settings, the correlated method runs partly below double precision."}, "structures": {"about": "r²SCAN's places in the smaller cell, in Å, of the atoms near the change, at the minimum and then at the saddle, where like atoms are paired by nearness. The saddle needn't lie beside the minimum, so the arrows needn't show a single hop, and an atom's periodic image may be nearer to the guest than the place that is shown. A star marks CCSD(T)'s region.", "unit_cell_ang": [[3.107, 0.0, 0.0], [-1.553, 2.69, 0.0], [0.0, 0.0, 4.978]], "supercell_ang": [[0.0, 0.0, 9.957], [0.0, 10.762, 0.0], [-9.32, 5.381, 0.0]], "atoms": ["In* 0.00 0.00 0.00 → -0.53 -0.38 0.63", "Al* 0.00 3.90 -3.48 → 0.02 3.76 -2.60", "Al* 0.00 2.23 -1.69 → -0.07 0.80 -1.45", "N* -1.56 1.21 -0.85 → -1.61 1.04 -0.60", "N* 0.00 5.66 -3.30 → 0.01 5.53 -3.19", "N* 1.56 1.21 -0.85 → 1.59 1.09 -0.86", "N* 0.00 0.16 -3.15 → 0.02 0.19 -3.17", "N* 0.00 3.63 -0.52 → -0.01 3.66 -0.69", "N* 1.46 2.79 -3.16 → 1.58 2.90 -3.21", "N* -1.46 2.79 -3.16 → -1.53 2.88 -3.21", "N* 0.00 0.13 2.07 → -0.02 0.13 2.50", "N* 0.00 3.76 -5.49 → 0.03 3.75 -5.69", "N* 0.00 -1.89 -0.79 → -0.03 -1.78 -0.79", "Al 1.71 0.91 -2.78 → 1.81 1.11 -2.88", "Al -1.70 0.91 -2.78 → -1.68 1.07 -3.40", "Al 0.00 5.71 -5.21 → 0.02 5.55 -5.09", "Al 1.67 2.91 0.07 → 1.58 2.84 -0.11", "Al -1.67 2.91 0.07 → -1.59 2.85 -0.03", "Al 0.00 -1.72 2.46 → 0.05 -1.84 2.68", "Al 1.64 2.78 -5.14 → 1.58 2.90 -5.09", "Al -1.64 2.78 -5.14 → -1.55 3.00 -5.10", "N -1.54 -2.55 1.77 → -1.49 -2.50 1.77", "Al -1.57 -2.62 -0.12 → -1.61 -2.69 -0.18", "Al -1.59 1.02 2.48 → -1.66 1.13 2.65", "Al 0.00 -1.72 -2.65 → 0.00 -1.73 -2.69", "Al -3.12 0.17 -0.14 → -3.20 0.14 -0.12", "N -3.08 0.16 1.76 → -3.06 0.15 1.83", "Al 0.00 5.48 -0.11 → 0.00 5.48 -0.11", "Al -1.56 6.42 -2.60 → -1.55 6.38 -2.60", "Al 1.57 -2.62 -0.12 → 1.56 -2.59 -0.12", "Al 1.56 6.42 -2.60 → 1.57 6.40 -2.58", "Al 1.59 1.02 2.48 → 1.63 1.08 2.51", "Al 3.09 3.72 -2.56 → 3.13 3.75 -2.59", "Al -3.09 3.72 -2.56 → -3.11 3.72 -2.58", "Al 3.12 0.17 -0.14 → 3.08 0.14 -0.13", "N -3.08 -1.64 -0.70 → -3.10 -1.66 -0.68", "N 1.54 -2.55 1.77 → 1.53 -2.55 1.80"]}, "run_times": ["r²SCAN single point, in the DFT code, 2 runs (97 atoms): 8 s each on 16 vCPUs (AMD EPYC).", "HSE06 single point, in the DFT code, 2 runs (97 atoms): 29 to 32 s each on 16 vCPUs (AMD EPYC).", "RPA+ single point on r²SCAN's orbitals, in the DFT code, 2 runs (97 atoms): 492 to 495 s each on 32 vCPUs (AMD EPYC).", "RPA+ single point on HSE06's orbitals, in the DFT code, 2 runs (97 atoms): 576 to 627 s each on 32 vCPUs (AMD EPYC).", "CCSD(T) within RPA+ single point on HSE06's orbitals, in the DFT code, 2 runs (97 atoms): 5,371 to 6,088 s each on 60 vCPUs (Intel Xeon)."]}